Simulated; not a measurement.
{"material": "amorphous Si₉₅H₅ at 2.381 g/cm³", "nominal_atomic_percent": {"H": 5.0, "Si": 95.0}, "how_its_cells_were_made": "Learned potentials (NEPs) cooled 6 melts of about 104 atoms (starting temperature 1900 to 2200 K) at 4.2 to 280 K/ps, at the stated density. Of several coolings of each, the amorphous one of lowest energy was annealed by the learned potential PET-MAD. The amorphous ones were 5 from NEP89 and 1 from the NEP fitted to PBEsol. VASP, in r²SCAN+rVV10 without spin, then relaxed each glass's atoms at 0 K. Springs hindered gas molecules from forming while it was hot. The density is an input. So fast a quench leaves far more dangling bonds than a real film has, and the composition may really crystallise or unmix.", "cell": "Number 2 of 6. One cell's values scatter about the glass's.", "atoms_in_the_cell": {"H": 4, "Si": 98}, "structure": {"method": "A learned potential's quench, last relaxed in r²SCAN+rVV10 by our DFT code.", "cubic_cell_side_angstrom": 12.434, "positions_angstrom": {"H": [[11.1, 8.77, 3.11], [1.28, 5.69, 6.15], [0.91, 10.78, 4.12], [9.8, 0.72, 3.23]], "Si": [[11.61, 3.5, 5.49], [8.32, 10.57, 9.34], [0.72, 12.05, 8.92], [2.55, 5.71, 6.96], [1.98, 6.06, 9.24], [9.5, 10.44, 5.64], [8.95, 0.33, 9.91], [7.23, 5.38, 10.23], [6.71, 7.59, 1.38], [3.91, 1.12, 1.53], [12.08, 1.22, 5.55], [7.62, 1.74, 8.61], [1.77, 10.87, 0.91], [3.78, 3.76, 6.54], [0.29, 2.58, 9.45], [7.51, 4.71, 5.08], [8.42, 6.81, 5.24], [4.39, 7.86, 0.76], [12.18, 11.6, 1.93], [7.15, 8.83, 10.33], [0.86, 9.37, 4.64], [7.48, 4.03, 8.39], [0.62, 4.21, 3.77], [10.66, 3.67, 9.94], [7.79, 10.03, 7.18], [9.24, 3.15, 5.32], [2.86, 3.55, 4.28], [4.09, 3.3, 0.81], [4.23, 4.64, 2.73], [2.61, 0.26, 12.16], [5.12, 8.96, 9.06], [12.22, 6.58, 8.79], [10.58, 6.09, 10.33], [9.01, 0.55, 12.24], [11.98, 8.74, 8.06], [1.15, 7.74, 2.92], [5.94, 4.67, 6.77], [11.33, 10.26, 11.39], [10.52, 9.98, 9.28], [2.29, 6.13, 0.29], [7.81, 5.54, 1.48], [7.46, 9.35, 0.09], [0.53, 0.92, 3.31], [5.61, 1.86, 9.79], [4.97, 7.81, 4.22], [4.54, 0.05, 8.81], [8.57, 7.12, 9.5], [3.42, 7.07, 10.93], [5.97, 2.51, 12.04], [9.67, 4.03, 7.83], [2.82, 1.28, 3.58], [11.31, 12.39, 12.32], [0.38, 2.89, 1.87], [9.31, 2.14, 3.09], [4.89, 10.08, 3.59], [8.5, 10.16, 3.57], [10.18, 0.08, 6.36], [5.69, 11.02, 0.1], [1.03, 1.37, 7.47], [5.54, 6.9, 7.73], [7.7, 4.1, 12.07], [10.81, 6.94, 0.08], [0.56, 7.63, 0.63], [0.64, 0.79, 10.97], [9.6, 2.78, 11.85], [3.84, 7.53, 6.26], [2.01, 3.91, 10.18], [8.15, 1.29, 6.35], [7.26, 8.08, 3.67], [9.84, 9.09, 0.29], [4.02, 11.35, 10.8], [7.75, 7.68, 7.33], [11.89, 6.19, 3.43], [6.25, 0.6, 1.17], [10.49, 9.92, 2.35], [10.73, 6.8, 5.34], [5.57, 10.74, 7.5], [2.48, 9.44, 6.32], [6.51, 4.42, 3.04], [10.18, 5.58, 1.84], [1.04, 9.43, 11.73], [3.93, 10.08, 1.47], [6.69, 11.54, 3.17], [5.01, 5.8, 9.8], [1.94, 3.82, 0.15], [4.16, 10.81, 5.65], [10.57, 3.32, 1.46], [6.45, 0.85, 4.75], [1.54, 9.9, 8.39], [4.15, 0.62, 5.33], [11.32, 8.97, 5.85], [10.82, 12.18, 8.59], [6.98, 2.14, 2.86], [11.4, 5.3, 7.0], [4.18, 3.63, 9.35], [3.35, 1.55, 7.3], [2.91, 9.32, 10.2], [3.4, 6.83, 2.65]]}}, "density": {"method": "It's an input.", "g_per_cm3": 2.38}, "pressure": {"method": "The static pressure at that density, in r²SCAN+rVV10 by our DFT code.", "known_error": "It was within 1.5 GPa of VASP's in 19 films. It depends on the quench, and isn't a prediction of a deposited film's stress.", "gpa": 2.0}, "thermal_conductivity": {"method": "Calculated by the harmonic theory of Allen and Feldman, in r²SCAN+rVV10 without spin, by our plane-wave PAW DFT code. That relaxed the cell's atoms again at its volume, to 0.003 eV/Å, and found its force constants by perturbation theory, at 500 eV and the k-point (¼, ¼, ¼). They were interpolated to 4×4×4 wavevectors. The long-ranged forces of the Born charges are left out in this cell, where the filled and empty levels at that k-point, which may be a defect's, lie within 0.5 eV, and the levels there are smeared by 0.05 eV. A mode's diffusivity sums its couplings to the others by the heat flux, and we gave that sum's delta function a Gaussian's standard deviation of 1.1 meV, which is four spacings of the lower half of the modes. The modes have Bose–Einstein statistics, and the structure is frozen at every temperature. Anharmonicity, the long free paths of sound waves, any electrons' heat and a film's interfaces are left out.", "known_error": "It failed its check, and can read far too low. For 17 films of silicon nitride, silicon and carbon at room temperature, it gave a median 0.7 of the measured value, and 0.4 to 1.0 for eight in ten. It told them apart no better than one constant does. Hydrogenated silicon came out at a third of the measured value, and a bulk diamond-like carbon at under a tenth. Three carbon films read 0.8 to 1.5 at room temperature, and 0.4 to 0.9 at 100 K.", "cautions": ["Some of these results are doubtful; see the notes after them."], "at_300_k_w_per_m_k": 0.744, "along_x_y_and_z_at_300_k_w_per_m_k": [0.841, 0.645, 0.747], "by_temperature_w_per_m_k": {"100 K": 0.453, "150 K": 0.591, "200 K": 0.669, "250 K": 0.715, "300 K": 0.744, "400 K": 0.776, "500 K": 0.792, "600 K": 0.801}, "notes_on_the_results": {"cautions": ["In this cell, halving or doubling the Gaussian changes the value at 100 K by 14%."]}}, "run_times": ["r²SCAN+rVV10 relaxation, perturbation theory and Allen–Feldman sums in our DFT code (102 atoms): 1,191 s on 16 vCPUs (AMD EPYC)."]}